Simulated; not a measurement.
{"what": "The least recoil energy that knocks HF off a surface, as in sputtering and in the ion step of plasma atomic layer etching", "surface": "bare Ge(100), with buckled dimers (p(2×2)), then modified (added HF: 8 in the cell, or 6.3 per nm²)", "kick": "It's given to the group HF, led by its F, along the outward normal. All its atoms get the same velocity, whereas a real collision usually hits one. Of a recoil of the F alone, only 95% would be the motion of the group as a whole, so its threshold could be quite different.", "series": "Other records change the material, its ending, the modifier, its coverage, the kicked atoms or the angle.", "method": "Born–Oppenheimer molecular dynamics in plane-wave PAW DFT, with r²SCAN in VASP, a cutoff of 400 eV and no dipole correction. It has a shifted 2×2 mesh, Gaussian smearing of 0.08 eV, whose free energy it follows, and the PAW files F, Ge and H.", "search": "The kicked atoms are given one common velocity, and the rest start still, at 0 K. Velocity Verlet moves them on VASP's forces, with no thermostat and a time step that keeps each move under about 0.1 Å. As bonds stretch, the electrons are solved again from spin-polarised starts, and a lower state is taken. A trial near the threshold then goes back to about where that state became the lower. The energy that it still gains is added to the outward motion of the kicked atoms and their ligands. A trial ends once the leading atom has turned back, or has come clear, with whatever it carries, by 2.5 Å more than the covalent radii's sum and at least 4 Å, or by 0.8 Å less once it's over the whole slab and pulled by under 0.2 eV/Å. One that does neither in 1.6 ps or 700 steps, or that nears the slab's next image, counts as not leaving. One that is clear counts as leaving if it has energy to spare. That is its kinetic energy along the normal, less the binding that remains and the numerical drift of the total energy, of which a hot molecule, or one with atoms that weren't kicked, is charged only its rise's share. The binding comes from the slab and the fragment calculated apart, each neutral and as it stands. Kicks are tried until one that takes it off and one that doesn't lie within 6%. That assumes that a stronger kick never does less, which can fail where the atom runs into others or can take them with it. Where that seemed likely, a weaker kick was tried too.", "limits": "This is one site and one direction, and counts only the first flight. What leaves is taken to be neutral, and the electrons stay in their lowest state that was found. Their total spin is free to change, which a real flight may be too quick for, and would then cost more. There are no vibrations, which would spread the threshold, and no spin–orbit coupling, which would lower it for a heavy open-shell atom. It isn't the ion energy at which sputtering begins, since an ion passes on only part of its energy, and that has to be turned outwards.", "check_against_measurements": "Three thresholds in r²SCAN were checked against electron-beam damage. A threshold's largest part is the energy to free an atom, which was checked by 24 elements' cohesive energies, without zero-point or spin–orbit terms. In r²SCAN those are a mean of 0.36 eV (6%) off, and the differences between elements 0.51 eV (25%), of which 94% have the right sign. The three thresholds meet the marks that were set beforehand, but those differences miss theirs, of 20%, so a comparison between elemental solids is rough. Its bonds to other elements weren't checked.", "slab": "F₈Ge₅₆H₂₄, over 128 Å². The slab was cut from the bulk crystal, with 7 atomic layers and an H-capped back. The lowest 2 layers and their H are held. Of the surface before its modification: The p(2×2) buckling stands in for the real face's closely related c(4×2). The modified layer is the lowest, in r²SCAN+rVV10 in our DFT code, of those that learned potentials proposed after 19,600 trial structures. A plasma leaves a layer that is less ordered, and often thicker. Its lattice is r²SCAN+rVV10's, from our DFT code. Its free atoms were relaxed in r²SCAN in VASP, to a largest force of 0.03 eV/Å.", "the_kicked_atoms": {"about": "In r²SCAN, before the kick. Bonds are judged by distance, up to 1.25 times the covalent radii's sum, but none is counted between a compound's cations, and only one for an H on a non-metal. Bader's charges scatter by about 0.1 e between like atoms, and divide a bond between the host's own atoms unreliably.", "kicked_mass_Da": 20.0, "depth_of_the_F_under_the_highest_atom_Å": 0.0, "bonds_to_the_rest_Å": "none", "bonds_within_the_group_Å": {"F–H": [0.98]}, "nearest_contact": "H–F, at 1.46 Å. With no bond by that rule, it may still be held by its charge or by hydrogen bonds.", "Bader_charges_e": {"the_kicked_F": -0.79, "the_whole_group": 0.0}, "the_slab's_gap_on_these_k_points_eV": 1.47}, "frozen_removal_energy": {"about": "The energy to take the kicked atoms far away with every atom frozen, theirs and the slab's, as single points on the r²SCAN structure. The slab and the free atoms are each neutral, and each the lowest that a few starting spins led to. The other methods start from r²SCAN's electronic states, and only rVV10 has long-range dispersion. Nothing relaxes, so it's more than a desorption energy.", "eV": {"r²SCAN": 1.17, "r²SCAN+rVV10": 1.23, "PBEsol": 1.21, "RPBE": 0.79, "HSE06": 1.07}, "the_methods": "agree that it costs energy", "spread_eV": 0.44, "spread_%_of_r²SCAN's": 37.9, "moments_in_r²SCAN_μB": {"free HF": 0, "the slab that is left": 0.0}}, "trials_in_r²SCAN": [{"kick_eV": 1.338, "outcome": "HF comes clear, but would fall back", "after_fs": 295, "steps_calculated": 197, "highest_rise_of_the_group's_centre_Å": 5.4, "binding_that_remains_eV": 0.11, "spare_eV": -0.06, "drift_of_the_total_energy_%_of_the_kick": 12.2}, {"kick_eV": 1.415, "outcome": "HF leaves", "after_fs": 213, "steps_calculated": 142, "highest_rise_of_the_group's_centre_Å": 4.86, "binding_that_remains_eV": 0.08, "spare_eV": 0.14, "drift_of_the_total_energy_%_of_the_kick": 10.5}, {"kick_eV": 1.493, "outcome": "HF leaves", "after_fs": 187, "steps_calculated": 125, "highest_rise_of_the_group's_centre_Å": 4.7, "binding_that_remains_eV": 0.08, "spare_eV": 0.25, "drift_of_the_total_energy_%_of_the_kick": 9.2}, {"kick_eV": 1.939, "outcome": "HF leaves", "after_fs": 121, "steps_calculated": 81, "highest_rise_of_the_group's_centre_Å": 4.12, "kinetic_energy_along_the_normal_eV": 0.89, "spare_eV": 0.74, "drift_of_the_total_energy_%_of_the_kick": 4.9}], "the_slowest_flight_that_left": {"about": "The rise, the kinetic energy and the pull are along the normal, for the centre of mass of the kicked atoms with any ligands that hung on them, less any that have broken away. Their moment is that within the PAW spheres, which hold only part of it.", "columns": ["fs", "rise_Å", "kinetic_energy_eV", "the_cell's_potential_energy_eV", "pull_back_eV_per_Å", "moment_μB"], "rows": [[14.8, 0.53, 1.2, 0.2, 0.54, 0.0], [29.8, 1.01, 0.98, 0.41, 0.0], [47.8, 1.54, 0.78, 0.56, 0.36, 0.0], [65.8, 2.01, 0.64, 0.61, 0.0], [86.8, 2.5, 0.53, 0.59, 0.17, 0.0], [110.8, 3.02, 0.44, 0.63, 0.16, 0.0], [136.3, 3.53, 0.68, 0.11, 0.0], [163.3, 4.02, 0.33, 0.84, 0.09, 0.0], [191.8, 4.52, 0.29, 0.8, 0.05, 0.0]], "hardest_pull_eV_per_Å": 0.59, "at_a_rise_of_Å": 0.43, "as_HF_comes_clear": {"angle_from_the_normal_deg": 32, "kinetic_energy_of_its_sideways_motion_eV": 0.11, "kinetic_energy_of_its_rotation_and_vibration_eV": 0.01, "kinetic_energy_of_the_slab_eV": 0.31, "largest_move_of_an_atom_of_the_slab_Å": 1.6}}, "tests_of_the_method": {"The frozen removal energy in r²SCAN on a Γ-centred 3×3 mesh": {"eV": 1.17, "difference_eV": 0.0, "difference_%": 0.0}, "The frozen removal energy in r²SCAN with harder or semicore PAW files at 600 eV": {"eV": 1.13, "difference_eV": -0.05, "difference_%": -3.8}}, "structure": {"about": "In Å, with atoms counted from 0.", "cell": [[11.313, 0.0, 0.0], [0.0, 11.313, 0.0], [0.0, 0.0, 26.5]], "symbols": ["Ge", "Ge", "Ge", "Ge", "Ge", "Ge", "Ge", "Ge", "Ge", "Ge", "Ge", "Ge", "Ge", "Ge", "Ge", "Ge", "H", "H", "H", "H", "H", "H", "H", "H", "H", "H", "H", "H", "H", "H", "H", "H", "Ge", "Ge", "Ge", "Ge", "Ge", "Ge", "Ge", "Ge", "Ge", "Ge", "Ge", "Ge", "Ge", "Ge", "Ge", "Ge", "Ge", "Ge", "Ge", "Ge", "Ge", "Ge", "Ge", "Ge", "Ge", "Ge", "Ge", "Ge", "Ge", "Ge", "Ge", "Ge", "Ge", "Ge", "Ge", "Ge", "Ge", "Ge", "Ge", "H", "H", "F", "F", "H", "F", "F", "H", "Ge", "F", "H", "F", "H", "F", "H", "F", "H"], "positions": [[8.485, 5.657, 2.938], [0.0, 8.485, 2.938], [8.485, 0.0, 2.938], [0.0, 2.828, 2.938], [2.828, 5.657, 2.938], [5.657, 8.485, 2.938], [2.828, 0.0, 2.938], [5.657, 2.828, 2.938], [9.899, 4.243, 4.352], [1.414, 7.071, 4.352], [9.899, 9.899, 4.352], [1.414, 1.414, 4.352], [4.243, 4.243, 4.352], [7.071, 7.071, 4.352], [4.243, 9.899, 4.352], [7.071, 1.414, 4.352], [7.63, 4.815, 2.007], [9.34, 6.498, 2.007], [0.842, 9.34, 2.007], [10.472, 7.63, 2.007], [7.648, 10.459, 2.0], [9.322, 0.855, 2.0], [10.459, 1.992, 2.0], [0.855, 3.665, 2.0], [1.992, 4.802, 2.0], [3.665, 6.511, 2.0], [4.802, 7.648, 2.0], [6.511, 9.322, 2.0], [1.974, 10.472, 2.007], [3.683, 0.842, 2.007], [4.815, 1.974, 2.007], [6.498, 3.683, 2.007], [0.018, 5.652, 5.756], [11.291, 0.023, 5.773], [1.422, 4.26, 7.22], [1.415, 9.897, 7.112], [2.798, 5.625, 8.747], [2.798, -0.026, 8.533], [4.279, 4.141, 10.075], [4.233, 10.013, 10.059], [6.251, 5.081, 11.169], [5.16, 0.544, 11.352], [2.854, -2.857, 5.776], [14.126, -8.477, 5.768], [4.229, -4.253, 7.295], [4.229, 1.4, 7.142], [5.671, -2.805, 8.706], [5.646, -8.479, 8.497], [7.163, -4.292, 10.001], [6.99, 1.482, 10.029], [8.981, -3.371, 11.339], [8.005, -8.009, 11.291], [-5.658, -0.01, 5.757], [5.631, -5.633, 5.776], [-4.262, -1.419, 7.205], [-4.246, 4.241, 7.11], [-2.89, -0.005, 8.673], [-2.811, -5.658, 8.472], [-1.471, -1.53, 9.976], [-1.482, 4.333, 10.047], [0.058, -0.08, 11.173], [-0.578, -5.138, 11.385], [-2.808, 2.808, 5.771], [8.48, -2.814, 5.766], [-1.413, 1.42, 7.276], [-1.384, 7.086, 7.132], [0.01, 2.892, 8.696], [0.044, -2.812, 8.54], [1.527, 1.462, 10.011], [1.293, 7.066, 10.1], [3.383, 2.289, 11.388], [5.566, 0.132, 12.779], [8.331, -8.337, 12.758], [-0.76, 0.702, 12.529], [1.185, -1.205, 11.994], [3.653, 6.497, 14.524], [4.99, -4.253, 14.399], [2.317, 5.217, 12.281], [-5.872, -4.842, 13.763], [2.986, -2.982, 11.335], [2.838, 5.956, 14.549], [2.508, 5.511, 13.187], [4.335, -4.189, 11.383], [2.977, 2.626, 12.828], [6.041, 5.451, 12.956], [-0.257, -5.503, 12.84], [2.839, -2.86, 13.074], [8.561, -2.927, 12.753]], "held_atoms": [0, 1, 2, 3, 4, 5, 6, 7, 8, 9, 10, 11, 12, 13, 14, 15, 16, 17, 18, 19, 20, 21, 22, 23, 24, 25, 26, 27, 28, 29, 30, 31], "kicked_atoms": [80, 75], "direction_of_the_kick": [0, 0, 1], "moves_of_over_0.2_Å_by_the_end_of_the_trial_at_1.415_eV": {"H 75": [0.4, -0.13, 4.02], "F 76": [-0.31, -1.09, 1.02], "F 77": [-0.01, 0.46, 1.53], "H 78": [-0.25, -0.58, 0.87], "F 80": [1.31, 0.56, 4.91], "H 81": [0.39, 0.08, 1.35], "F 82": [-0.08, -0.04, -0.19], "F 84": [-0.21, 0.01, 0.13]}}, "run_times": ["r²SCAN relaxation in VASP (88 atoms): 749 s on 32 vCPUs (AMD EPYC).", "single point in VASP (r²SCAN), 10 runs (86 to 88 atoms): 75 to 1,118 s each on 32 vCPUs (AMD EPYC, Intel Xeon).", "single points of a free atom or molecule in VASP, in several spin states (r²SCAN), 6 runs (2 atoms): 40 to 102 s each on 16 vCPUs (AMD EPYC, Intel Xeon).", "a leg of a r²SCAN trajectory in VASP, 6 runs (88 atoms): 1,378 to 4,540 s each on 32 vCPUs (AMD EPYC).", "single points in VASP (r²SCAN, r²SCAN+rVV10, PBEsol, RPBE), 2 runs (86 to 88 atoms): 242 to 329 s each on 32 vCPUs (AMD EPYC).", "single points of a free atom or molecule in VASP, in several spin states (r²SCAN, r²SCAN+rVV10, PBEsol, RPBE) (2 atoms): 56 s on 16 vCPUs (AMD EPYC).", "r²SCAN single point in VASP, with Bader's charges by critic2 (88 atoms): 180 s on 32 vCPUs (AMD EPYC).", "single points in VASP (r²SCAN, HSE06), 2 runs (86 to 88 atoms): 1,020 to 1,254 s each on 32 vCPUs (AMD EPYC).", "single points of a free atom or molecule in VASP, in several spin states (r²SCAN, HSE06) (2 atoms): 58 s on 16 vCPUs (AMD EPYC)."]}